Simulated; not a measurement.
{"series": "Responses to fields and strains: GaN with 16 X on cation sites, in a cell of 48 formula units, as a film at -1% strain", "what_changes": "the element X", "about": "These values are gathered from the members' own records, and the series may have further members that aren't given here. A pair of members is compared in the methods that have both. The methods disagree on it if two put it in opposite orders, each by more than any stated margin, and it's otherwise too close to tell if one is within that margin. Signs are counted likewise. A percentage is null where the mean size is within the margin. Agreement between methods doesn't show that they're right.", "quantities": [{"quantity": "the wurtzite phase's static permittivity along c", "methods_and_checks": ["DFT, for one domain at 0 K, from structures that the learned potential PET-MAD proposed. Each functional has its own relaxations. Against measurements, the static permittivity of stress-free cells in r²SCAN+rVV10 had errors of +0 to +1% (2 values) in GaN."], "members": [{"member": "Sc", "r²SCAN+rVV10": 12.55, "r²SCAN": 12.61, "PBEsol": 13.24, "LDA": 12.88}, {"member": "Y", "r²SCAN+rVV10": 14.26, "r²SCAN": 14.36, "PBEsol": 14.99, "LDA": 14.54}, {"member": "Gd", "r²SCAN+rVV10": 14.3, "r²SCAN": 14.43, "PBEsol": 15.03, "LDA": 14.59}, {"member": "La", "r²SCAN+rVV10": 19.35, "r²SCAN": 19.41, "PBEsol": 20.67, "LDA": 20.32}, {"member": "Lu", "r²SCAN+rVV10": 12.35, "r²SCAN": 12.41, "PBEsol": 12.99, "LDA": 12.59}, {"member": "In", "r²SCAN+rVV10": 11.68, "r²SCAN": 11.8, "PBEsol": 12.59, "LDA": 11.96}], "agreement": {"margin": 0.05, "all methods": {"on_each_member's_sign": {"agree": 6, "disagree": 0}, "on_each_pair's_order": {"agree": 14, "disagree": 0, "too_close_to_tell": 1}}, "r²SCAN against r²SCAN+rVV10": {"on_each_member's_sign": {"agree": 6, "disagree": 0}, "on_each_pair's_order": {"agree": 14, "disagree": 0, "too_close_to_tell": 1}, "mean_difference": 0.0883, "mean_absolute_difference_as_percent_of_the_mean_size": 0.6, "mean_absolute_difference_in_changes_between_members_as_percent_of_their_mean_size": 1.2}, "PBEsol against r²SCAN+rVV10": {"on_each_member's_sign": {"agree": 6, "disagree": 0}, "on_each_pair's_order": {"agree": 14, "disagree": 0, "too_close_to_tell": 1}, "mean_difference": 0.837, "mean_absolute_difference_as_percent_of_the_mean_size": 5.9, "mean_absolute_difference_in_changes_between_members_as_percent_of_their_mean_size": 8.8}, "LDA against r²SCAN+rVV10": {"on_each_member's_sign": {"agree": 6, "disagree": 0}, "on_each_pair's_order": {"agree": 14, "disagree": 0, "too_close_to_tell": 1}, "mean_difference": 0.398, "mean_absolute_difference_as_percent_of_the_mean_size": 2.8, "mean_absolute_difference_in_changes_between_members_as_percent_of_their_mean_size": 8.3}}}, {"quantity": "the wurtzite phase's e33, in C/m²", "methods_and_checks": ["DFT, for one domain at 0 K, from structures that the learned potential PET-MAD proposed. Each functional has its own relaxations. This quantity wasn't checked against measurements in GaN."], "members": [{"member": "Sc", "r²SCAN+rVV10": 1.41, "r²SCAN": 1.31, "PBEsol": 1.36, "LDA": 1.47}, {"member": "Y", "r²SCAN+rVV10": 1.63, "r²SCAN": 1.56, "PBEsol": 1.63, "LDA": 1.71}, {"member": "Gd", "r²SCAN+rVV10": 1.32, "r²SCAN": 1.25, "PBEsol": 1.33, "LDA": 1.39}, {"member": "La", "r²SCAN+rVV10": 0.67, "r²SCAN": 0.62, "PBEsol": 0.68, "LDA": 0.68}, {"member": "Lu", "r²SCAN+rVV10": 1.45, "r²SCAN": 1.36, "PBEsol": 1.4, "LDA": 1.47}, {"member": "In", "r²SCAN+rVV10": 0.85, "r²SCAN": 0.78, "PBEsol": 0.79, "LDA": 0.86}], "agreement": {"margin": 0.015, "all methods": {"on_each_member's_sign": {"agree": 6, "disagree": 0}, "on_each_pair's_order": {"agree": 14, "disagree": 0, "too_close_to_tell": 1}}, "r²SCAN against r²SCAN+rVV10": {"on_each_member's_sign": {"agree": 6, "disagree": 0}, "on_each_pair's_order": {"agree": 15, "disagree": 0}, "mean_difference": -0.075, "mean_absolute_difference_as_percent_of_the_mean_size": 6.1, "mean_absolute_difference_in_changes_between_members_as_percent_of_their_mean_size": 4.6}, "PBEsol against r²SCAN+rVV10": {"on_each_member's_sign": {"agree": 6, "disagree": 0}, "on_each_pair's_order": {"agree": 15, "disagree": 0}, "mean_difference": -0.0233, "mean_absolute_difference_as_percent_of_the_mean_size": 2.5, "mean_absolute_difference_in_changes_between_members_as_percent_of_their_mean_size": 8.7}, "LDA against r²SCAN+rVV10": {"on_each_member's_sign": {"agree": 6, "disagree": 0}, "on_each_pair's_order": {"agree": 14, "disagree": 0, "too_close_to_tell": 1}, "mean_difference": 0.0417, "mean_absolute_difference_as_percent_of_the_mean_size": 3.4, "mean_absolute_difference_in_changes_between_members_as_percent_of_their_mean_size": 8.5}}}, {"quantity": "the wurtzite phase's d33 with its plane clamped, in pm/V", "methods_and_checks": ["DFT, for one domain at 0 K, from structures that the learned potential PET-MAD proposed. Each functional has its own relaxations. This quantity wasn't checked against measurements in GaN."], "members": [{"member": "Sc", "r²SCAN+rVV10": 5.44, "r²SCAN": 5.05, "PBEsol": 5.52, "LDA": 5.68}, {"member": "Y", "r²SCAN+rVV10": 7.17, "r²SCAN": 6.88, "PBEsol": 7.61, "LDA": 7.53}, {"member": "Gd", "r²SCAN+rVV10": 5.57, "r²SCAN": 5.33, "PBEsol": 5.98, "LDA": 5.89}, {"member": "La", "r²SCAN+rVV10": 3.01, "r²SCAN": 2.88, "PBEsol": 3.2, "LDA": 2.95}, {"member": "Lu", "r²SCAN+rVV10": 5.95, "r²SCAN": 5.61, "PBEsol": 6.04, "LDA": 5.98}, {"member": "In", "r²SCAN+rVV10": 2.45, "r²SCAN": 2.28, "PBEsol": 2.38, "LDA": 2.41}], "agreement": {"margin": 0.05, "all methods": {"on_each_member's_sign": {"agree": 6, "disagree": 0}, "on_each_pair's_order": {"agree": 15, "disagree": 0}}, "r²SCAN against r²SCAN+rVV10": {"on_each_member's_sign": {"agree": 6, "disagree": 0}, "on_each_pair's_order": {"agree": 15, "disagree": 0}, "mean_difference": -0.26, "mean_absolute_difference_as_percent_of_the_mean_size": 5.3, "mean_absolute_difference_in_changes_between_members_as_percent_of_their_mean_size": 5.7}, "PBEsol against r²SCAN+rVV10": {"on_each_member's_sign": {"agree": 6, "disagree": 0}, "on_each_pair's_order": {"agree": 15, "disagree": 0}, "mean_difference": 0.19, "mean_absolute_difference_as_percent_of_the_mean_size": 4.3, "mean_absolute_difference_in_changes_between_members_as_percent_of_their_mean_size": 11.2}, "LDA against r²SCAN+rVV10": {"on_each_member's_sign": {"agree": 6, "disagree": 0}, "on_each_pair's_order": {"agree": 15, "disagree": 0}, "mean_difference": 0.142, "mean_absolute_difference_as_percent_of_the_mean_size": 3.5, "mean_absolute_difference_in_changes_between_members_as_percent_of_their_mean_size": 10.4}}}, {"quantity": "the wurtzite phase's thickness coupling kt², in %", "methods_and_checks": ["DFT, for one domain at 0 K, from structures that the learned potential PET-MAD proposed. Each functional has its own relaxations. This quantity wasn't checked against measurements in GaN."], "members": [{"member": "Sc", "r²SCAN+rVV10": 6.5, "r²SCAN": 5.6, "PBEsol": 6.0, "LDA": 6.8}, {"member": "Y", "r²SCAN+rVV10": 8.5, "r²SCAN": 7.8, "PBEsol": 8.6, "LDA": 9.1}, {"member": "Gd", "r²SCAN+rVV10": 5.5, "r²SCAN": 4.9, "PBEsol": 5.7, "LDA": 6.0}, {"member": "La", "r²SCAN+rVV10": 1.2, "r²SCAN": 1.0, "PBEsol": 1.2, "LDA": 1.1}, {"member": "Lu", "r²SCAN+rVV10": 7.3, "r²SCAN": 6.5, "PBEsol": 6.8, "LDA": 7.3}, {"member": "In", "r²SCAN+rVV10": 2.0, "r²SCAN": 1.7, "PBEsol": 1.7, "LDA": 1.9}], "agreement": {"margin": 0.15, "all methods": {"on_each_member's_sign": {"agree": 6, "disagree": 0}, "on_each_pair's_order": {"agree": 15, "disagree": 0}}, "r²SCAN against r²SCAN+rVV10": {"on_each_member's_sign": {"agree": 6, "disagree": 0}, "on_each_pair's_order": {"agree": 15, "disagree": 0}, "mean_difference": -0.583, "mean_absolute_difference_as_percent_of_the_mean_size": 11.3, "mean_absolute_difference_in_changes_between_members_as_percent_of_their_mean_size": 9.6}, "PBEsol against r²SCAN+rVV10": {"on_each_member's_sign": {"agree": 6, "disagree": 0}, "on_each_pair's_order": {"agree": 15, "disagree": 0}, "mean_difference": -0.167, "mean_absolute_difference_as_percent_of_the_mean_size": 5.2, "mean_absolute_difference_in_changes_between_members_as_percent_of_their_mean_size": 10.5}, "LDA against r²SCAN+rVV10": {"on_each_member's_sign": {"agree": 6, "disagree": 0}, "on_each_pair's_order": {"agree": 15, "disagree": 0}, "mean_difference": 0.2, "mean_absolute_difference_as_percent_of_the_mean_size": 5.2, "mean_absolute_difference_in_changes_between_members_as_percent_of_their_mean_size": 10.5}}}, {"quantity": "the wurtzite phase's C33, in GPa", "methods_and_checks": ["DFT, for one domain at 0 K, from structures that the learned potential PET-MAD proposed. Each functional has its own relaxations. Against measurements, the stiffness of stress-free cells in r²SCAN+rVV10 had errors of −2 to +5% (5 values) in GaN."], "members": [{"member": "Sc", "r²SCAN+rVV10": 259.0, "r²SCAN": 260.0, "PBEsol": 247.0, "LDA": 258.0}, {"member": "Y", "r²SCAN+rVV10": 228.0, "r²SCAN": 226.0, "PBEsol": 215.0, "LDA": 228.0}, {"member": "Gd", "r²SCAN+rVV10": 236.0, "r²SCAN": 234.0, "PBEsol": 223.0, "LDA": 237.0}, {"member": "La", "r²SCAN+rVV10": 222.0, "r²SCAN": 216.0, "PBEsol": 213.0, "LDA": 230.0}, {"member": "Lu", "r²SCAN+rVV10": 244.0, "r²SCAN": 243.0, "PBEsol": 231.0, "LDA": 245.0}, {"member": "In", "r²SCAN+rVV10": 348.0, "r²SCAN": 343.0, "PBEsol": 331.0, "LDA": 355.0}], "agreement": {"margin": 1.5, "all methods": {"on_each_member's_sign": {"agree": 6, "disagree": 0}, "on_each_pair's_order": {"agree": 14, "disagree": 1}}, "r²SCAN against r²SCAN+rVV10": {"on_each_member's_sign": {"agree": 6, "disagree": 0}, "on_each_pair's_order": {"agree": 15, "disagree": 0}, "mean_difference": -2.5, "mean_absolute_difference_as_percent_of_the_mean_size": 1.1, "mean_absolute_difference_in_changes_between_members_as_percent_of_their_mean_size": 6.4}, "PBEsol against r²SCAN+rVV10": {"on_each_member's_sign": {"agree": 6, "disagree": 0}, "on_each_pair's_order": {"agree": 15, "disagree": 0}, "mean_difference": -12.8, "mean_absolute_difference_as_percent_of_the_mean_size": 5.0, "mean_absolute_difference_in_changes_between_members_as_percent_of_their_mean_size": 5.9}, "LDA against r²SCAN+rVV10": {"on_each_member's_sign": {"agree": 6, "disagree": 0}, "on_each_pair's_order": {"agree": 14, "disagree": 1}, "mean_difference": 2.67, "mean_absolute_difference_as_percent_of_the_mean_size": 1.2, "mean_absolute_difference_in_changes_between_members_as_percent_of_their_mean_size": 9.0}}}]}